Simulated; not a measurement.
{"series": "Responses to fields and strains: Hf0.5Zr0.5O2 with 2n Tb on cation sites and n anion vacancies, in a cell of 32 formula units, stress-free", "what_changes": "the number n", "about": "These values are gathered from the members' own records, and the series may have further members that aren't given here. A pair of members is compared in the methods that have both. The methods disagree on it if two put it in opposite orders, each by more than any stated margin, and it's otherwise too close to tell if one is within that margin. Signs are counted likewise. A percentage is null where the mean size is within the margin. Agreement between methods doesn't show that they're right.", "quantities": [{"quantity": "the polar phase's mean static permittivity", "methods_and_checks": ["DFT, for one domain at 0 K, from structures that the learned potential PET-MAD proposed. Each functional has its own relaxations. Against measurements, the static permittivity of stress-free cells in r²SCAN+rVV10 had errors of −31 to +145% (8 values) in HfO2 and its alloys and −11 to +27% (6 values) in ZrO2 and its alloys."], "members": [{"member": "n = 0 (Hf16Zr16O64)", "r²SCAN+rVV10": 22.9, "r²SCAN": 23.6, "PBEsol": 24.2, "LDA": 22.7, "HSE06": 22.7}, {"member": "n = 1 (Hf15Zr15Tb2O63)", "r²SCAN+rVV10": 23.0, "r²SCAN": 23.8, "PBEsol": 24.3, "LDA": 22.9, "HSE06": 22.9}, {"member": "n = 2 (Hf14Zr14Tb4O62)", "r²SCAN+rVV10": 24.2, "r²SCAN": 24.8, "PBEsol": 25.8, "LDA": 24.8, "HSE06": 24.1}, {"member": "n = 3 (Hf13Zr13Tb6O61)", "note": "In every method the polar cell lies 31 to 33% of the way from the pure phase to the antipolar phase, so its piezoelectric constants can be far from an undistorted one's. Of two searches for the stress-free polar phase, before any neutral vacancy was added, the less distorted cell was kept, which lay 33% of the way to another phase or variant. The other, at 38%, was 23 meV per formula unit lower in r²SCAN+rVV10.", "r²SCAN+rVV10": 26.3, "r²SCAN": 25.4, "PBEsol": 27.2, "HSE06": 24.3}], "agreement": {"margin": 0.2, "all methods": {"on_each_member's_sign": {"agree": 4, "disagree": 0}, "on_each_pair's_order": {"agree": 4, "disagree": 0, "too_close_to_tell": 2}}, "r²SCAN against r²SCAN+rVV10": {"on_each_member's_sign": {"agree": 4, "disagree": 0}, "on_each_pair's_order": {"agree": 5, "disagree": 0, "too_close_to_tell": 1}, "mean_difference": 0.3, "mean_absolute_difference_as_percent_of_the_mean_size": 3.1, "mean_absolute_difference_in_changes_between_members_as_percent_of_their_mean_size": 45.6}, "PBEsol against r²SCAN+rVV10": {"on_each_member's_sign": {"agree": 4, "disagree": 0}, "on_each_pair's_order": {"agree": 5, "disagree": 0, "too_close_to_tell": 1}, "mean_difference": 1.28, "mean_absolute_difference_as_percent_of_the_mean_size": 5.3, "mean_absolute_difference_in_changes_between_members_as_percent_of_their_mean_size": 18.4}, "HSE06 against r²SCAN+rVV10": {"on_each_member's_sign": {"agree": 4, "disagree": 0}, "on_each_pair's_order": {"agree": 4, "disagree": 0, "too_close_to_tell": 2}, "mean_difference": -0.6, "mean_absolute_difference_as_percent_of_the_mean_size": 2.5, "mean_absolute_difference_in_changes_between_members_as_percent_of_their_mean_size": 50.9}, "LDA against r²SCAN+rVV10": {"on_each_member's_sign": {"agree": 3, "disagree": 0}, "on_each_pair's_order": {"agree": 2, "disagree": 0, "too_close_to_tell": 1}, "mean_difference": 0.1, "mean_absolute_difference_as_percent_of_the_mean_size": 1.3, "mean_absolute_difference_in_changes_between_members_as_percent_of_their_mean_size": 61.5}}}, {"quantity": "the polar phase's e33, in C/m²", "methods_and_checks": ["DFT, for one domain at 0 K, from structures that the learned potential PET-MAD proposed. Each functional has its own relaxations. Signs are for an axis along the polarisation, as counted from the fluorite structure. This quantity wasn't checked against measurements in HfO2 or ZrO2."], "members": [{"member": "n = 0 (Hf16Zr16O64)", "r²SCAN+rVV10": -1.52, "r²SCAN": -1.37, "PBEsol": -1.44, "LDA": -1.61, "HSE06": -1.35}, {"member": "n = 1 (Hf15Zr15Tb2O63)", "r²SCAN+rVV10": -1.49, "r²SCAN": -1.31, "PBEsol": -1.37, "LDA": -1.57, "HSE06": -1.25}, {"member": "n = 2 (Hf14Zr14Tb4O62)", "r²SCAN": -0.62, "PBEsol": -0.68, "LDA": -0.87, "HSE06": -0.54}, {"member": "n = 3 (Hf13Zr13Tb6O61)", "note": "In every method the polar cell lies 31 to 33% of the way from the pure phase to the antipolar phase, so its piezoelectric constants can be far from an undistorted one's. Of two searches for the stress-free polar phase, before any neutral vacancy was added, the less distorted cell was kept, which lay 33% of the way to another phase or variant. The other, at 38%, was 23 meV per formula unit lower in r²SCAN+rVV10.", "r²SCAN": -0.37, "PBEsol": -0.31, "HSE06": -0.32}]}, {"quantity": "the polar phase's d33 with its plane clamped, in pm/V", "methods_and_checks": ["DFT, for one domain at 0 K, from structures that the learned potential PET-MAD proposed. Each functional has its own relaxations. Signs are for an axis along the polarisation, as counted from the fluorite structure. This quantity wasn't checked against measurements in HfO2 or ZrO2."], "members": [{"member": "n = 0 (Hf16Zr16O64)", "r²SCAN+rVV10": -3.88, "r²SCAN": -3.48, "PBEsol": -3.82, "LDA": -4.16, "HSE06": -3.32}, {"member": "n = 1 (Hf15Zr15Tb2O63)", "r²SCAN+rVV10": -4.04, "r²SCAN": -3.5, "PBEsol": -3.83, "LDA": -4.24, "HSE06": -3.23}, {"member": "n = 2 (Hf14Zr14Tb4O62)", "r²SCAN": -1.47, "PBEsol": -1.67, "LDA": -2.14, "HSE06": -1.2}, {"member": "n = 3 (Hf13Zr13Tb6O61)", "note": "In every method the polar cell lies 31 to 33% of the way from the pure phase to the antipolar phase, so its piezoelectric constants can be far from an undistorted one's. Of two searches for the stress-free polar phase, before any neutral vacancy was added, the less distorted cell was kept, which lay 33% of the way to another phase or variant. The other, at 38%, was 23 meV per formula unit lower in r²SCAN+rVV10.", "r²SCAN": -0.87, "PBEsol": -0.65, "HSE06": -0.75}]}, {"quantity": "the tetragonal phase's mean static permittivity", "methods_and_checks": ["DFT, for one domain at 0 K, from structures that the learned potential PET-MAD proposed. Each functional has its own relaxations. Against measurements, the static permittivity of stress-free cells in r²SCAN+rVV10 had errors of −31 to +145% (8 values) in HfO2 and its alloys and −11 to +27% (6 values) in ZrO2 and its alloys."], "members": [{"member": "n = 0 (Hf16Zr16O64)", "r²SCAN+rVV10": 60.2, "r²SCAN": 77.3, "PBEsol": 63.4, "LDA": 46.2, "HSE06": 62.9}, {"member": "n = 1 (Hf15Zr15Tb2O63)", "r²SCAN+rVV10": 47.2, "r²SCAN": 62.1, "PBEsol": 49.4, "LDA": 38.5, "HSE06": 52.0}, {"member": "n = 2 (Hf14Zr14Tb4O62)", "note": "In r²SCAN+rVV10 it's nearer to the cubic phase than to the tetragonal one. In every method the tetragonal cell has distorted with the cell's own period, and only 62% of the Hf and Zr that could have eight bonds keep them. That can halve its permittivity.", "r²SCAN+rVV10": 29.8, "r²SCAN": 33.5, "PBEsol": 32.0, "LDA": 28.2, "HSE06": 30.2}, {"member": "n = 3 (Hf13Zr13Tb6O61)", "note": "In r²SCAN+rVV10 it's nearer to the cubic phase than to the tetragonal one. In every method the tetragonal cell has distorted with the cell's own period, and only 49 to 62% of the Hf and Zr that could have eight bonds keep them. That can halve its permittivity.", "r²SCAN+rVV10": 29.6, "r²SCAN": 31.1, "PBEsol": 31.1, "LDA": 28.6, "HSE06": 29.0}], "agreement": {"margin": 0.5, "all methods": {"on_each_member's_sign": {"agree": 4, "disagree": 0}, "on_each_pair's_order": {"agree": 5, "disagree": 0, "too_close_to_tell": 1}}, "r²SCAN against r²SCAN+rVV10": {"on_each_member's_sign": {"agree": 4, "disagree": 0}, "on_each_pair's_order": {"agree": 5, "disagree": 0, "too_close_to_tell": 1}, "mean_difference": 9.3, "mean_absolute_difference_as_percent_of_the_mean_size": 22.3, "mean_absolute_difference_in_changes_between_members_as_percent_of_their_mean_size": 53.1}, "PBEsol against r²SCAN+rVV10": {"on_each_member's_sign": {"agree": 4, "disagree": 0}, "on_each_pair's_order": {"agree": 5, "disagree": 0, "too_close_to_tell": 1}, "mean_difference": 2.27, "mean_absolute_difference_as_percent_of_the_mean_size": 5.5, "mean_absolute_difference_in_changes_between_members_as_percent_of_their_mean_size": 4.7}, "LDA against r²SCAN+rVV10": {"on_each_member's_sign": {"agree": 4, "disagree": 0}, "on_each_pair's_order": {"agree": 5, "disagree": 0, "too_close_to_tell": 1}, "mean_difference": -6.33, "mean_absolute_difference_as_percent_of_the_mean_size": 15.2, "mean_absolute_difference_in_changes_between_members_as_percent_of_their_mean_size": 42.2}, "HSE06 against r²SCAN+rVV10": {"on_each_member's_sign": {"agree": 4, "disagree": 0}, "on_each_pair's_order": {"agree": 5, "disagree": 0, "too_close_to_tell": 1}, "mean_difference": 1.82, "mean_absolute_difference_as_percent_of_the_mean_size": 5.1, "mean_absolute_difference_in_changes_between_members_as_percent_of_their_mean_size": 16.9}}}, {"quantity": "the monoclinic phase's mean static permittivity", "methods_and_checks": ["DFT, for one domain at 0 K, from structures that the learned potential PET-MAD proposed. Each functional has its own relaxations. Against measurements, the static permittivity of stress-free cells in r²SCAN+rVV10 had errors of −31 to +145% (8 values) in HfO2 and its alloys and −11 to +27% (6 values) in ZrO2 and its alloys."], "members": [{"member": "n = 0 (Hf16Zr16O64)", "r²SCAN+rVV10": 18.5, "r²SCAN": 18.8, "PBEsol": 19.4, "LDA": 18.5, "HSE06": 18.1}, {"member": "n = 1 (Hf15Zr15Tb2O63)", "r²SCAN+rVV10": 18.2, "r²SCAN": 18.6, "PBEsol": 19.1, "LDA": 18.1, "HSE06": 17.9}, {"member": "n = 2 (Hf14Zr14Tb4O62)", "r²SCAN+rVV10": 18.3, "r²SCAN": 18.8, "PBEsol": 19.2, "LDA": 18.2, "HSE06": 18.1}, {"member": "n = 3 (Hf13Zr13Tb6O61)", "r²SCAN+rVV10": 17.8, "r²SCAN": 18.3, "PBEsol": 18.7, "LDA": 17.7, "HSE06": 17.7}], "agreement": {"margin": 0.2, "all methods": {"on_each_member's_sign": {"agree": 4, "disagree": 0}, "on_each_pair's_order": {"agree": 2, "disagree": 0, "too_close_to_tell": 4}}, "r²SCAN against r²SCAN+rVV10": {"on_each_member's_sign": {"agree": 4, "disagree": 0}, "on_each_pair's_order": {"agree": 3, "disagree": 0, "too_close_to_tell": 3}, "mean_difference": 0.425, "mean_absolute_difference_as_percent_of_the_mean_size": 2.3, "mean_absolute_difference_in_changes_between_members_as_percent_of_their_mean_size": 31.8}, "PBEsol against r²SCAN+rVV10": {"on_each_member's_sign": {"agree": 4, "disagree": 0}, "on_each_pair's_order": {"agree": 4, "disagree": 0, "too_close_to_tell": 2}, "mean_difference": 0.9, "mean_absolute_difference_as_percent_of_the_mean_size": 4.9, "mean_absolute_difference_in_changes_between_members_as_percent_of_their_mean_size": 0.0}, "LDA against r²SCAN+rVV10": {"on_each_member's_sign": {"agree": 4, "disagree": 0}, "on_each_pair's_order": {"agree": 4, "disagree": 0, "too_close_to_tell": 2}, "mean_difference": -0.075, "mean_absolute_difference_as_percent_of_the_mean_size": 0.4, "mean_absolute_difference_in_changes_between_members_as_percent_of_their_mean_size": 13.6}, "HSE06 against r²SCAN+rVV10": {"on_each_member's_sign": {"agree": 4, "disagree": 0}, "on_each_pair's_order": {"agree": 2, "disagree": 0, "too_close_to_tell": 4}, "mean_difference": -0.25, "mean_absolute_difference_as_percent_of_the_mean_size": 1.4, "mean_absolute_difference_in_changes_between_members_as_percent_of_their_mean_size": 45.5}}}]}